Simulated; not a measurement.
{"formula": "TbScO3", "space_group": "Pnma", "property": "large polarons", "method": {"name": "r²SCAN, by Fröhlich's model and Feynman's solution of it, from the band masses, the Born charges and the vibrations at Γ", "program": "our DFT code", "known_error": "In our tests on six simple semiconductors and halides, the electrons' coupling lay within 20% of the value that follows from measurements in five (listed by Devreese, arXiv:cond-mat/0004497) and was half of it in CuCl (whose measured phonon we took from memory), and holes, edges of d or f bands and compounds of Pb, Bi or Po weren't tested; none of those tests used our PAW files with 4f in the core."}, "notes": ["With 4f held in the core, the band edges are those of the other electrons, and the real crystal may have a 4f level between them.", "Masses are in electron masses, at the polar phonons' energy from each band edge, and α is the Fröhlich coupling. The model leaves out short-range forces, which can trap a carrier whatever its α.", "Here k is in the reciprocal vectors of the cell that is given.", "The remaining notes are on the crystal's structure and ground state.", "Tb is calculated as trivalent, with its 4f electrons held in the core, so their moment and levels are left out. Its PAW file is pslibrary's, regenerated with an added f projector that was set by agreement with VASP.", "Tb's filled 4f level can really lie above the anions' bands, and narrow the gap greatly.", "The gap in r²SCAN is usually too narrow, unless a real 4f level lies inside it."], "caution": "The crystal's structure or ground state is in some doubt; see the notes after the results.", "structure": {"cell": {"a": 5.726, "b": 7.915, "c": 5.434}, "sites": [["Tb", "4c", 0.063, 0.25, 0.4802], ["Sc", "4a", 0, 0, 0], ["O", "4c", 0.4464, 0.25, 0.627], ["O", "8d", 0.1945, 0.5664, 0.6919]], "relaxed_in": "r²SCAN", "starting_structure": "a measured one from the Crystallography Open Database"}, "values": {"electron_frohlich_coupling": 4.61, "electron_polaron_binding_meV": 348, "electron_polaron_mass_m_e": null, "hole_frohlich_coupling": 3.41, "hole_polaron_binding_meV": 255, "hole_polaron_mass_m_e": null, "mean_longitudinal_polar_phonon_meV": 70}, "ground_state": {"method": "r²SCAN", "program": "our DFT code", "energy_above_hull_meV_per_atom": 4, "magnetic_order_without_4f_moments": "none"}, "notes_on_the_results": {"notes": ["ε∞ is 4.39 and ε₀ is 24.5, and 1/ε∞ − 1/ε₀, as a mean over directions, is 0.187. The longitudinal polar modes that screen most lie between 39 and 86 meV.", "Electrons, at Γ: the conductivity mass is 2.8, and α uses ⟨√m⟩² = 3.1. Summed over the polar modes, α is 4.61, and with a mean phonon of 71 meV the length √(ħ/2mω) is 4.2 Å. The polaron is bound by 348 meV, and its mass is 13. With the band's anisotropy, the coupling adds to the polaron's mass, to first order, as α = 6.10 would in a round band. By direction and band, the masses run from about 1.4 to 9.7 or more, so one mass stands for them only roughly. The polaron's mass counts as no value, since at so strong a coupling it rises steeply with any error in α, and the carrier may trap itself. Many carriers would lie further from the edge than the band was followed, so the conductivity mass and the polaron's mass are rough. Another valley at the zone-boundary point k = (0.5, 0, 0.5), 0.14 eV further from the gap, is left out.", "Holes, at Γ: the conductivity mass is 1.7, and α uses ⟨√m⟩² = 1.7. Summed over the polar modes, α is 3.41, and with a mean phonon of 71 meV the length √(ħ/2mω) is 5.6 Å. The polaron is bound by 255 meV, and its mass is 4.9. With the band's anisotropy, the coupling adds to the polaron's mass, to first order, as α = 4.94 would in a round band. By direction and band, the masses run from about 0.42 to 4.5 or more, so one mass stands for them only roughly. So heavy a carrier, with so short a length, may really be a small polaron, which this model doesn't describe. The band is no ellipsoid, and by a rough estimate its warping could change the polaron's mass by over a fifth. So the polaron's mass counts as no value.", "Each band within 0.12 eV of an edge is calculated out to 0.4 Å⁻¹ from it, and interpolated smoothly between the calculated directions. The conductivity mass is from the carriers' mean squared speed in those bands, by Boltzmann's weights. Their kT is set to two fifths of the phonons' energy, so that a parabolic band's current would be carried at that energy.", "For the coupling and the range of masses, a band is taken as a parabola in each direction, which understates α and the polaron's mass where it flattens further out. Where it doesn't reach the phonons' energy, the parabola is fitted where it comes nearest to that, and is rough. In the coupling, a split-off band counts by its Boltzmann factor at 300 K, or is left out if it's over 0.04 eV away and flat in some direction. A polaron's mass is the conductivity mass times the factor that Feynman's whole solution gives for the ellipsoid that best fits its band.", "The remaining notes are on the crystal's structure and ground state.", "Only estimates put some other structures of this formula higher, so one may still be lower. They rest partly on a stored DFT result in VASP's r²SCAN, shifted by a fit to the scale of our DFT code's r²SCAN, and partly on a structure that a learned potential relaxed, and DFT didn't."]}, "run_times": {"this_property": ["Our DFT code, r²SCAN DFPT Γ-point phonons, permittivity and Born charges with their ground state (20 atoms, 36 k-points, 144-point k-mesh for the field's response in a reduced basis): 4.5 min on 16 vCPUs (AMD EPYC).", "Our DFT code, r²SCAN single point with band energies (20 atoms, 36 k-points, bands at 56 k-points): 9 s on 16 vCPUs (AMD EPYC).", "Our DFT code, r²SCAN single point with band energies, 3 runs (20 atoms, 36 k-points, bands at 4 k-points): 6 s each on 4 vCPUs (AMD EPYC), summing to 18 s.", "Our DFT code, r²SCAN single point with band energies (20 atoms, 36 k-points, bands at 169 k-points): 10 s on 16 vCPUs (Intel Xeon).", "Together these used 79 vCPU-minutes."]}}